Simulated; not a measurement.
{"formula": "Ag3CrCl8", "space_group": "C222", "property": "relaxed structure and formation energy", "method": {"name": "r²SCAN+U+rVV10 (U = 1 eV on Cr)", "program": "dft", "known_error": "On oxides and halides with a U in our tests, it missed measured formation enthalpies by 0.03 eV per atom and volumes by 2% on average. Its competing phases and elements may have used any of our builds. Put on one zero, their energies agreed within 0.13 meV per atom in nine of ten, but about one magnetic run in fifty ended in another state."}, "notes": ["A learned potential took the relaxation's first steps, and DFT finished it. No distortion of lower symmetry was looked for, except any that an order of spins or orbitals brings, so the crystal may be unstable against one.", "The hull is built from a list of measured and predicted phases of these elements, in the same method. Most of those were relaxed by a learned potential and then loosely by DFT, which in a few left the potential's cell as it was.", "The energies of the metals with a U, and of O₂, F₂ and Cl₂, each have a shift that is fitted to measured formation enthalpies.", "The states at the Fermi level are averaged over about 0.1 eV.", "A label such as Ag1 counts that element's sites, in the structure's order.", "The formation energy is relative to fcc Ag, Cr's fitted energy and Cl₂'s fitted energy.", "Our list of phases has no other structure of this formula, so none was compared.", "r²SCAN+U+rVV10 can choose the wrong magnetic order, or give one to a crystal that really has none."], "caution": "Some of these results are doubtful; see the notes after them.", "structure": {"cell": {"a": 7.042, "b": 10.723, "c": 7.454}, "sites": [["Ag", "2a", 0, 0, 0], ["Ag", "4k", 0.25, 0.25, 0.7513], ["Cr", "2d", 0, 0, 0.5], ["Cl", "4g", 0, 0.229, 0], ["Cl", "4h", 0, 0.2211, 0.5], ["Cl", "8l", 0.2407, -0.0017, 0.7193]], "relaxed_in": "r²SCAN+U+rVV10 (U = 1 eV on Cr)", "before_relaxation": {"source": "a calculated one from the Alexandria database", "space_group": "C222", "cell": {"a": 7.071, "b": 11.459, "c": 7.634}, "sites": [["Ag", "2a", 0, 0, 0], ["Ag", "4k", 0.25, 0.25, 0.7518], ["Cr", "2d", 0, 0, 0.5], ["Cl", "4g", 0, 0.2156, 0], ["Cl", "4h", 0, 0.2067, 0.5], ["Cl", "8l", 0.235, 0.0054, 0.7128]]}}, "values": {"formation_energy_eV_per_atom": -0.805, "energy_above_hull_meV_per_atom": 38, "band_gap_eV": 0.0, "states_at_fermi_level_per_eV_per_atom": 0.55, "unenhanced_sommerfeld_coefficient_mJ_per_K2_per_mol_of_atoms": 1.3, "density_g_per_cm3": 3.89, "volume_Å3_per_atom": 23.45, "magnetic_order": "ferrimagnetic", "kind_of_order_is_decided_in_this_method": true, "net_moment_μB_per_formula_unit": 1.72, "dimensions_of_bonding": 3, "is_polar": false, "nearest_neighbours_Å": {"Cr–Cl": 2.35, "Ag–Cl": 2.46}, "neighbours": {"Ag1": "6 Cl (2 at 2.46 and 4 at 2.69 Å) [AgCl₆ octahedron, angles 78 to 102°]", "Ag2": "6 Cl (2 at 2.57, 2 at 2.59 and 2 at 2.71 Å) [AgCl₆ octahedron, angles 79 to 100°]", "Cr": "6 Cl (4 at 2.35 and 2 at 2.37 Å) [CrCl₆ octahedron]", "Cl1": "3 Ag (1 at 2.46 and 2 at 2.57 Å)", "Cl2": "1 Cr at 2.37 Å and 2 Ag at 2.59 Å", "Cl3": "1 Cr at 2.35 Å and 2 Ag at 2.69 and 2.71 Å"}, "shortest_distances_of_other_pairs_Å": {"Ag–Ag": 3.7, "Ag–Cr": 3.71}, "lowest_mixture_of_other_formulas": [{"formula": "Ag3Cl5", "space_group": "C2/m", "share_of_atoms": 0.667, "formation_energy_eV_per_atom": -0.551, "structure_is_by_analogy": true}, {"formula": "CrCl3", "space_group": "R-3", "share_of_atoms": 0.333, "formation_energy_eV_per_atom": -1.428, "structure_is_from": "the Materials Project"}], "energy_above_that_mixture_meV_per_atom": 38}, "notes_on_the_results": {"notes": ["Through its 6 Cl, Ag1 shares edges with 4 Ag and 2 Cr. Through its 6 Cl, Ag2 shares edges with 2 Ag and 2 Cr, and corners with 4 Ag (Ag–Cl–Ag 166 to 170°). Through its 6 Cl, Cr shares edges with 6 Ag.", "Occupations of the d shells' natural orbitals, out of 1 for each spin, with U = 1 eV on Cr: Cr, majority 0.98 × 2, 0.97, 0.39, 0.38 and minority 0.26, 0.25, 0.08 × 3.", "The electrons with a U may settle in several states, and this is the lowest that a search found in this cell.", "The crystal comes out as a metal with its U, which suits insulators: a U favours moments, and an order of charges or orbitals that would open a gap can be missed."]}, "run_times": {"relaxation_and_ground_state": ["The learned potential PET-OMat, first guess at the structure, which DFT may not use (12 atoms): 8 s on 4 vCPUs (Intel Xeon).", "r²SCAN+U+rVV10 single point, 19 runs (12 atoms): from 12 s (3×3×3 k-mesh, spin-polarised, light settings) to 1.7 min (60 k-points, spin-polarised, light settings) on 4 vCPUs (AMD EPYC), summing to 7.5 min.", "r²SCAN+U+rVV10 single point, 10 runs (spin-polarised): from 17 s (24 atoms, 36 k-points, light settings) to 1.9 min (24 atoms, 192 k-points) on 16 vCPUs (AMD EPYC), summing to 5.2 min.", "r²SCAN+U+rVV10 search for the lowest filling of the orbitals, 2 runs (12 atoms, 8 k-points, spin-polarised, light settings): 23 to 89 s each on 4 vCPUs (AMD EPYC).", "r²SCAN+U+rVV10 relaxation (12 atoms, 128 k-points, spin-polarised, 7 steps): 33 s on 16 vCPUs (AMD EPYC).", "r²SCAN+U+rVV10 single point (24 atoms, 32 k-points, spin-polarised, light settings): 32 s on 16 vCPUs (AMD EPYC).", "r²SCAN+U+rVV10 single point with band energies (12 atoms, 384 k-points, bands at 154 k-points, spin-polarised): 50 s on 16 vCPUs (AMD EPYC).", "Together these used 2.5 vCPU-hours."]}}